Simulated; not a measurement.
{"formula": "CrRhAs2", "space_group": "Pmc2_1", "property": "relaxed structure and formation energy", "method": {"name": "r²SCAN", "program": "dft", "known_error": "On magnetic metals in our tests, it missed measured formation enthalpies by 0.08 eV per atom and volumes by 2% on average. Its competing phases and elements may have used any of our builds. Put on one zero, their energies agreed within 0.13 meV per atom in nine of ten, but about one magnetic run in fifty ended in another state."}, "notes": ["A learned potential took the relaxation's first steps, and DFT finished it. No distortion of lower symmetry was looked for, except any that an order of spins or orbitals brings, so the crystal may be unstable against one.", "The hull is built from a list of measured and predicted phases of these elements, in the same method. Most of those were relaxed by a learned potential and then loosely by DFT, which in a few left the potential's cell as it was.", "In our tests the cohesive energies of 22 transition metals missed by 0.4 eV per atom on average, and a compound carries its elements' errors in proportion.", "The states at the Fermi level are averaged over about 0.1 eV.", "A label such as As1 counts that element's sites, in the structure's order.", "Our list of phases has no other structure of this formula, so none was compared.", "r²SCAN puts the magnetic metals Cr, Fe and Co too low in energy beside many of their compounds, so one that has been made can seem unstable, most of all where that element is among its competing phases. In our tests, the formation energies of CoSb, Co₂P, Zr₂Co, HfCo₂, FeGe, FeSi and Cr₃Si lay about 0.1 to 0.2 eV per atom above measured ones, but those of Pt's alloys with Cr or Fe (CrPt₃, FePt, FePt₃ and Fe₃Pt) lay about as far below.", "r²SCAN can give a metal moments that are too large, or that the real one lacks, and can choose the wrong order."], "structure": {"cell": {"a": 3.617, "b": 6.107, "c": 5.672}, "sites": [["Cr", "2a", 0, 0.0495, 0], ["Rh", "2b", 0.5, 0.4516, 0.0098], ["As", "2a", 0, 0.3356, 0.3019], ["As", "2b", 0.5, 0.163, 0.7054]], "relaxed_in": "r²SCAN", "before_relaxation": {"source": "a calculated one from the Open Quantum Materials Database", "space_group": "Pmc2_1", "cell": {"a": 3.594, "b": 6.133, "c": 5.63}, "sites": [["Cr", "2a", 0, 0.0493, 0], ["Rh", "2b", 0.5, 0.4449, 0.0098], ["As", "2a", 0, 0.3292, 0.3101], ["As", "2b", 0.5, 0.1579, 0.7034]]}}, "values": {"formation_energy_eV_per_atom": -0.428, "energy_above_hull_meV_per_atom": 49, "cohesive_energy_eV_per_atom": 4.09, "band_gap_eV": 0.0, "states_at_fermi_level_per_eV_per_atom": 0.38, "unenhanced_sommerfeld_coefficient_mJ_per_K2_per_mol_of_atoms": 0.9, "density_g_per_cm3": 8.08, "volume_Å3_per_atom": 15.66, "magnetic_order": "ferromagnetic", "kind_of_order_is_decided_in_this_method": true, "net_moment_μB_per_formula_unit": 2.45, "dimensions_of_bonding": 3, "is_polar": true, "nearest_neighbours_Å": {"Cr–As": 2.45, "Rh–As": 2.47}, "neighbours": {"Cr": "6 As at 2.45 to 2.61 Å, 2 Cr at 2.90 Å and 2 Rh at 3.05 Å [CrAs₆ octahedron, angles 75 to 105°]", "Rh": "6 As at 2.47 to 2.60 Å, 2 Rh at 2.90 Å and 2 Cr at 3.05 Å [RhAs₆ octahedron, angles 75 to 105°]", "As1": "2 Cr at 2.45 and 2.61 Å and 4 Rh (2 at 2.52 and 2 at 2.55 Å)", "As2": "2 Rh at 2.47 and 2.60 Å and 4 Cr (2 at 2.51 and 2 at 2.56 Å)"}, "lowest_mixture_of_other_formulas": [{"formula": "RhAs2", "space_group": "P2_1/c", "share_of_atoms": 0.375, "formation_energy_eV_per_atom": -0.568, "structure_is_from": "the Materials Project"}, {"formula": "CrRhAs", "space_group": "P-62m", "share_of_atoms": 0.375, "formation_energy_eV_per_atom": -0.435, "structure_is_from": "the Materials Project"}, {"formula": "CrAs", "space_group": "P6_3/mmc", "share_of_atoms": 0.25, "formation_energy_eV_per_atom": -0.404, "structure_is_from": "the Materials Project"}], "energy_above_that_mixture_meV_per_atom": 49}, "notes_on_the_results": {"notes": ["Through its 6 As, Cr shares faces with 2 Cr, edges with 2 Cr and 4 Rh, and corners with 4 Cr (Cr–As–Cr 132°) and 8 Rh. Through its 6 As, Rh shares faces with 2 Rh, edges with 4 Cr and 2 Rh, and corners with 8 Cr and 4 Rh (Rh–As–Rh 132°).", "The formation energy is relative to antiferromagnetic bcc Cr, fcc Rh and black As (not its usual form)."]}, "run_times": {"relaxation_and_ground_state": ["The learned potential PET-OMat, first guess at the structure, which DFT may not use (8 atoms): 10 s on 4 vCPUs (AMD EPYC).", "r²SCAN single point, 8 runs (8 atoms): from 18 s (72 k-points, spin-polarised) to 68 s (432 k-points, spin-polarised, light settings) on 4 vCPUs (Intel Xeon), summing to 5.0 min.", "r²SCAN single point, 16 runs (spin-polarised): from 12 s (16 atoms, 210 k-points, light settings) to 80 s (32 atoms, 168 k-points) on 16 vCPUs, summing to 8.3 min.", "r²SCAN relaxation, 5 runs (spin-polarised): from 20 s (16 atoms, 160 k-points, 6 steps) to 4.3 min (32 atoms, 80 k-points, 5 steps) on 16 vCPUs, summing to 7.7 min.", "r²SCAN single point with band energies (8 atoms, 672 k-points, bands at 310 k-points, spin-polarised): 39 s on 16 vCPUs (Intel Xeon).", "Together these used 4.8 vCPU-hours."]}}